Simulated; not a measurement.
{"formula": "YPt", "space_group": "Pnma", "property": "relaxed structure and ground state", "method": {"name": "revPBE", "program": "dft", "in_general": "The crystal is relaxed with density functional theory in a plane-wave PAW code, using revPBE, a GGA functional, with spin. DFT starts from a learned potential's guess (PET-MAD or PET-OMat) where that lies near the starting structure, and from the starting structure too where the guess goes far. A few collinear magnetic orders are tried wherever a moment survives, and the relaxation keeps the starting symmetry unless such an order lowers it. All this is at 0 K, for perfectly ordered crystals, without zero-point energy, spin–orbit coupling, a Hubbard U or long-range dispersion forces."}, "structure": {"cell": {"a": 7.131, "b": 4.545, "c": 5.619}, "sites": [["Y", "4c", 0.1821, 0.25, 0.1405], ["Pt", "4c", 0.0431, 0.25, 0.6536]], "relaxed_in": "revPBE", "starting_structure": "a calculated one from the Materials Project", "before_relaxation": {"space_group": "Pnma", "cell": {"a": 7.046, "b": 4.514, "c": 5.552}, "sites": [["Y", "4c", 0.182, 0.25, 0.1396], ["Pt", "4c", 0.0428, 0.25, 0.6529]]}}, "values": {"volume_Å3_per_atom": 22.76, "density_g_per_cm3": 10.36, "formation_energy_eV_per_atom": -1.26, "band_gap_eV": 0.0, "magnetic_order": "none"}, "notes_on_the_results": {"notes": ["Relaxed YPt: space group Pnma, 8 atoms in the primitive cell, 22.76 Å³ per atom, 10.36 g/cm³", "Neighbours: Y has 7 Pt at 2.91 to 3.06 Å. Pt has 7 Y at 2.91 to 3.06 Å and 2 Pt at 2.92 Å. The shortest Y–Y distance is 3.74 Å.", "Formation energy: −1.260 eV per atom, from hcp Y (space group P6_3/mmc) and fcc Pt (space group Fm-3m).", "Magnetism: no moments. No lower state came from starting with parallel or opposed spins.", "Band gap (revPBE): none, so it is a metal. The density of states at the Fermi level, averaged over about 0.1 eV, is 0.60 per eV per atom."]}, "run_times": {"this_calculation": ["revPBE single point, 10 runs (8 atoms): from 5 s (192 k-points, light settings) to 11 s (180 k-points, spin-polarised, light settings) on 4 vCPUs (AMD EPYC), summing to 81 s.", "revPBE single point, 2 runs (16 atoms, 96 k-points, spin-polarised, light settings): 14 to 39 s each on 16 vCPUs.", "revPBE relaxation (8 atoms, 224 k-points, 6 steps): 12 s on 4 vCPUs (AMD EPYC).", "revPBE single point with band energies (8 atoms, 240 k-points, bands at 230 k-points): 12 s on 4 vCPUs (AMD EPYC).", "Together these used 21 vCPU-minutes."]}}